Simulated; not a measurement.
{"formula": "K4ZnP2S8", "space_group": "P-1", "property": "refractive index and optical absorption", "method": {"name": "r²SCAN+rVV10 by independent particles, moved to HSE06's gap, without excitons, local fields, phonons or spin–orbit coupling", "program": "dft", "known_error": "In our tests on 54 crystals with direct gaps over 1.2 eV, it missed the refractive index measured below the gap by 3% on average, while Abbe numbers were about a quarter too high, and absorption near the edge was often only half the measured."}, "notes": ["Local fields, which are strong in a molecule or a molecular ion, would lower the index most along its bonds, and can halve the birefringence.", "The onsets share the error of HSE06's gap. In our tests on 150 semiconductors to which it gave 1 to 4 eV, HSE06 missed the measured gap by 0.3 eV on average, and was up to about 1 eV too narrow in ionic ones.", "Coordinates of k are in the reciprocal axes of the conventional cell.", "The remaining notes are on the crystal's structure and ground state.", "The gap in r²SCAN+rVV10 is typically 20 to 30% too narrow, by our tests."], "values": {"refractive_index_at_long_wavelengths": 2.03, "electronic_permittivity": 4.12, "refractive_index_at_589_nm": 2.1, "refractive_index_at_589_nm_by_polarisation": {"at 37° from a": 2.05, "at 43° from c": 2.09, "at 47° from c": 2.16}, "birefringence_at_long_wavelengths": 0.095, "birefringence_at_589_nm": 0.106, "abbe_number": 20, "onset_of_direct_absorption_at_1_per_μm_eV": 3.67, "onset_above_band_gap_eV": 0.14, "onset_of_direct_absorption_at_10_per_μm_eV": 4.67, "direct_absorption_at_589_nm_per_μm": 0, "efficiency_of_an_ideal_solar_cell_0.5_μm_thick_by_direct_absorption_percent": 0.6}, "structure": {"cell": {"a": 6.414, "b": 6.659, "c": 9.035, "alpha": 89.37, "beta": 80.56, "gamma": 83.52}, "sites": [["K", "2i", 0.2393, 0.7818, 0.531], ["K", "2i", 0.3247, 0.3408, 0.1487], ["Zn", "1a", 0, 0, 0], ["P", "2i", 0.1598, 0.2794, 0.7431], ["S", "2i", 0.1454, 0.8051, 0.2018], ["S", "2i", 0.1896, 0.5518, 0.8292], ["S", "2i", 0.2538, 0.2643, 0.5178], ["S", "2i", 0.3279, 0.0584, 0.858]], "relaxed_in": "r²SCAN+rVV10", "starting_structure": "a calculated one from the Open Quantum Materials Database"}, "ground_state": {"method": "r²SCAN+rVV10", "program": "dft", "energy_above_hull_meV_per_atom": 30, "magnetic_order": "none"}, "notes_on_the_results": {"notes": ["Every transition is moved up by 0.79 eV, which makes the least direct gap 3.66 eV, as in HSE06. The band gap in HSE06 is 3.53 eV, and without phonons nothing is absorbed between the two.", "The transition across r²SCAN+rVV10's least direct gap, at a point near k = (0.3, −0.25, 0.11), is weak: its Kane energy 2|p|²/m is 0.30 eV, as a mean over polarisations. The first transition at that point whose mean Kane energy is 1 eV or more lies 2.01 eV higher.", "Some polarisation reaches 1 per μm at 3.66 eV, and at 3.87 eV all of them do, a spread of 0.21 eV. The first polarisation lies at 30° from a and the last at 31° from c, 90° apart.", "Up to 11 eV, the mean ε₂, smoothed by 0.1 eV, has peaks of 5.3 at 7.0 eV and 7.0 at 8.8 eV."]}, "run_times": {"this_property": ["HSE06 single point with band energies (15 atoms, 30 k-points, bands at 9 k-points): 25 s on 16 vCPUs (Intel Xeon).", "r²SCAN+rVV10 single point with independent-particle optics (15 atoms, 60 k-points, 122 bands, k·p interpolation between the k-points): 28 s on 16 vCPUs (Intel Xeon).", "r²SCAN+rVV10 single point with independent-particle optics (15 atoms, 60 k-points, 1 k-point for the optics, 31 empty bands): 18 s on 16 vCPUs (Intel Xeon).", "Together these used 19 vCPU-minutes."]}}